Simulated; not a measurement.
{"subject": "Segregation of Ru in place of Al to the Σ3 (112)[1-10] symmetric tilt boundary of RhAl (CsCl type)", "series": ["Guests in place of Al at the Σ3 (112)[1-10] symmetric tilt boundary of RhAl (CsCl type), in which the guest changes", "Ru in place of Al at the grain boundaries of RhAl (CsCl type), in which the boundary changes"], "method": "Plane-wave PAW r²SCAN, at a cutoff of 450 eV, with no spin–orbit coupling, zero-point energy or entropy. The periodic cell has 192 sites and one guest for every 0.87 nm² of the boundary, 9.9 Å from its images. Its size is fixed, and its second boundary, whose atoms are held, is 14.8 Å away. The learned potential PET-MAD proposed forms at the boundary from 30 starts. r²SCAN relaxed 4 of those forms, mostly the likeliest to be lowest. The perfect crystal, in a cell of 128 sites, was searched likewise. Throughout, the perfect crystal included, the guest replaces one Al atom. It may prefer another sort of site, which isn't compared here. A guest beside a vacancy wasn't tried, and a large one may lie lower there. Relaxations ran to 0.015 eV/Å, looser than the program's default, on 4 k-points with a Gaussian smearing of 0.25 eV. Each energy is a single point on 22 k-points, at a smearing of 0.15 eV, with a search for lower electronic states, extrapolated to no smearing. In those the program solves a few k-points and interpolates to the rest, which isn't its default, and the search's trials take a coarser mesh. The other cells' meshes are about as dense. The other methods are such single points on r²SCAN's lowest structures, scaled to their own volume of RhAl: PBEsol (360 eV, lengths × 0.9977) and RPBE (360 eV, lengths × 1.0142). Neighbours are an element's atoms up to 1.25 times as far as its nearest. A segregation energy is a form's energy less that of the guest's lowest form in the perfect crystal, so a negative one means that the boundary binds it. Whether the guest would dissolve or precipitate isn't tested.", "known_errors": "In our tests on 6 cases in conducting compounds, twice the area moved the lowest segregation energy by 0.03 eV on average (3% of the mean size, and at most 0.05 eV), and the change in the work of separation by 0.02 eV on average (2% of the mean size, and at most 0.03 eV). Harder searches on other potentials found a form over 0.05 eV lower, in the bulk or at the boundary, in 1 of 20 random cases, and on the faces in 1 of 20. The wider cells were of NiAl, RuAl and TiN, the searches were in those, ZrN and TaN, and neither had a silicide or an antisite.", "lab_check": "Too few measurements could be compared to pass or fail our segregation energies in conducting compounds. Against the only one, a loosely measured free energy in NiAl, r²SCAN bound the guest too strongly, by 438% of the measured size.", "clean_boundary": {"method": "r²SCAN", "crystal": "CsCl type", "sigma": 3, "disorientation_deg": 60.0, "energy_J_m2": 0.646, "excess_volume_A": 0.18, "work_of_separation_J_m2": 3.93, "roomiest_hole_radius_A": 1.9, "roomiest_hole_radius_in_the_bulk_A": 1.67, "repeat_in_coincidence_cells": 1, "found_by": "A search of 1,212 trials on interatomic potentials, ranked by the learned PET-MAD, varied the grains' slide, the boundary's number of atoms and its repeat, at the crystal's composition. r²SCAN relaxed the lowest candidates, and this is the lowest of those that ended soundly, or the simplest that ties with it."}, "doubts": ["Some of these results are doubtful; see the notes after them."], "in_the_perfect_crystal": [{"form": "in place of Al", "r²SCAN": {"site_without_the_guest": {"neighbours": "8 Rh at a mean 2.58 Å and 6 Al at a mean 2.98 Å", "Voronoi_volume_A3": 13.2}, "guest_to_neighbours_A": {"Rh": [2.63, 2.63, 2.63, 2.63, 2.63, 2.63, 2.63, 2.63], "Al": [2.96, 2.96, 2.96, 2.96, 2.97, 2.97]}, "guest_Voronoi_volume_A3": 13.8, "largest_move_of_the_host_A": 0.06, "guest_Bader_charge_e": 0.1, "guest_Hirshfeld_moment_muB": 1.93}, "PBEsol": {"guest_Hirshfeld_moment_muB": 0.7}, "RPBE": {"guest_Hirshfeld_moment_muB": 1.3}}], "at_the_boundary": [{"form": "in place of Al, on the plane", "such_places_per_nm2": 9.2, "note": "The guest has moved to a site of the host's other element, or that element has taken its own, so this is more than one defect.", "r²SCAN": {"site_without_the_guest": {"neighbours": "7 Rh at a mean 2.59 Å and 6 Al at a mean 2.93 Å", "Voronoi_volume_A3": 13.7}, "guest_off_that_site_A": 2.75, "guest_to_neighbours_A": {"Al": [2.51, 2.55, 2.56, 2.58, 2.6, 2.61, 2.71], "Rh": [2.69, 2.92, 2.95, 3.04, 3.06, 3.08, 3.2]}, "guest_Voronoi_volume_A3": 13.8, "largest_move_of_the_host_A": 2.57, "guest_Bader_charge_e": -2.14, "guest_Hirshfeld_moment_muB": 0.0, "segregation_energy_eV": -1.26}}, {"form": "in place of Al, 1.3 Å from the plane", "such_places_per_nm2": 9.2, "r²SCAN": {"site_without_the_guest": {"neighbours": "7 Rh at a mean 2.59 Å and 6 Al at a mean 2.93 Å", "Voronoi_volume_A3": 13.7}, "guest_off_that_site_A": 0.43, "guest_to_neighbours_A": {"Al": [2.37, 2.67, 2.68], "Rh": [2.57, 2.74, 2.74, 2.75, 2.75, 2.75, 2.91, 3.21]}, "guest_Voronoi_volume_A3": 14.2, "largest_move_of_the_host_A": 0.2, "guest_Bader_charge_e": -0.85, "guest_Hirshfeld_moment_muB": 0.5, "segregation_energy_eV": -0.92}, "PBEsol": {"guest_Hirshfeld_moment_muB": 0.0}, "RPBE": {"guest_Hirshfeld_moment_muB": 0.0}}, {"form": "in place of Al, 2.5 Å from the plane (the tightest site)", "such_places_per_nm2": 9.2, "r²SCAN": {"site_without_the_guest": {"neighbours": "8 Rh at a mean 2.59 Å and 6 Al at a mean 2.98 Å", "Voronoi_volume_A3": 13.3}, "guest_to_neighbours_A": {"Rh": [2.58, 2.58, 2.62, 2.64, 2.64, 2.68, 2.68, 2.7], "Al": [2.89, 2.89, 2.97, 3.02, 3.02, 3.04]}, "guest_Voronoi_volume_A3": 13.8, "largest_move_of_the_host_A": 0.09, "guest_Bader_charge_e": 0.11, "guest_Hirshfeld_moment_muB": 1.9, "segregation_energy_eV": -0.16}}, {"form": "in place of Al, on the plane (the roomiest site)", "such_places_per_nm2": 4.6, "r²SCAN": {"site_without_the_guest": {"neighbours": "8 Rh at a mean 2.64 Å and 6 Al at a mean 3.03 Å", "Voronoi_volume_A3": 14.2}, "guest_to_neighbours_A": {"Rh": [2.58, 2.7, 2.7, 2.71, 2.71, 2.71, 2.71, 2.72], "Al": [2.93, 2.93, 2.93, 2.93, 3.12, 3.12]}, "guest_Voronoi_volume_A3": 14.6, "largest_move_of_the_host_A": 0.14, "guest_Bader_charge_e": 0.04, "guest_Hirshfeld_moment_muB": 2.01, "segregation_energy_eV": -0.15}}], "lowest_form": {"segregation_energy_eV": {"r²SCAN": -0.92, "PBEsol": -1.08, "RPBE": -1.03}, "agreement": "The methods agree on the sign. In r²SCAN, PBEsol and RPBE the boundary binds the guest. They span 0.16 eV, or 15% of the largest."}, "structure": {"about": "The lowest form at the boundary, relaxed in r²SCAN, in Å, from the guest outwards. The boundary is normal to z.", "cell": [[8.425, 5.159, 0.0], [-8.425, 5.159, 0.0], [0.0, 0.0, 29.547]], "atoms": "Ru 0.00 0.00 0.00; Al 0.00 -0.38 2.34; Rh 0.00 2.53 -0.48; Al -2.06 1.42 0.95; Al 2.07 1.42 0.95; Rh 2.12 0.73 -1.57; Rh -2.12 0.73 -1.57; Rh -2.24 -1.19 1.06; Rh 2.24 -1.19 1.06; Rh 0.00 -2.73 -0.35; Rh 0.00 -0.98 -2.74; Al -2.07 -1.82 -1.44; Al 2.07 -1.83 -1.44; Al 0.00 1.57 -2.74; Rh 0.00 2.23 2.31; Rh 0.00 -2.91 2.38; Rh -2.10 0.56 3.52; Rh 2.10 0.56 3.52; Al -2.12 3.30 -1.52; Al 2.12 3.30 -1.52; Al -4.20 -0.18 -0.35; Al 4.20 -0.18 -0.35; Al -2.11 -3.71 0.99; Al 2.12 -3.71 0.99; Al 2.10 -0.14 -3.95; Al 0.00 -3.56 -2.71; Al -2.10 -0.14 -3.95; Al 2.12 -2.02 3.47; Al -2.12 -2.02 3.47; Al -4.23 -0.32 2.34; Al 4.23 -0.32 2.34; Rh -4.20 2.41 -0.39; Rh 4.21 2.41 -0.39; Rh 0.00 -1.15 4.76; Al 0.00 1.43 4.70; Al 0.00 5.03 -0.35; Rh 0.00 4.19 -2.81; Al -2.10 3.14 3.45; Al 2.10 3.14 3.45; Rh 2.11 2.44 -4.00; Rh -2.11 2.45 -3.99; Rh -4.21 -1.01 -2.79; Rh 4.21 -1.00 -2.79; Rh 0.00 0.72 -5.19; Rh 2.11 -2.72 -3.95; Rh -2.11 -2.72 -3.95; Al -4.21 1.58 -2.74; Al 4.22 1.58 -2.74; Rh -4.18 2.27 2.35; Rh 4.18 2.27 2.35; Al 0.00 4.81 2.32; Al 0.00 -1.86 -5.14; Al 0.00 -3.73 4.72; Al 0.00 3.30 -5.19; Rh 0.00 4.00 4.74; Al 2.11 -0.27 5.93; Al -2.11 -0.27 5.93; Rh 4.22 -1.15 4.77; Rh -4.22 -1.15 4.77; Al -4.21 1.43 4.71; Al 4.21 1.43 4.72; Rh -6.31 -1.12 0.99; Rh 6.31 -1.12 0.99; Rh -6.31 0.70 -1.52; Rh 6.31 0.70 -1.52; Rh 2.10 2.31 5.95; Rh -2.10 2.31 5.95; Rh 4.21 0.72 -5.19; Rh -4.21 0.72 -5.19; Rh 2.10 -1.01 -6.40; Rh -2.11 -1.01 -6.40; Rh 0.00 -4.43 -5.19; Al 2.10 1.57 -6.40; Al -2.11 1.57 -6.40; Rh 2.11 -2.85 5.95; Rh -2.11 -2.85 5.95; Al 4.21 -1.87 -5.18; Al -4.21 -1.87 -5.18; Rh 0.00 0.60 7.16; Rh -6.31 0.55 3.51; Rh 6.32 0.55 3.51; Al 0.00 -1.98 7.16; Al -6.32 -0.14 -3.96; Al 6.32 -0.14 -3.96; Al 0.00 -0.15 -7.61; Al 2.10 -3.58 -6.39; Al -2.11 -3.58 -6.39; Al 0.00 3.18 7.16; Rh 0.00 2.42 -7.61; Rh 0.00 -2.73 -7.60; Rh 4.21 0.61 7.17; Rh -4.21 0.61 7.17; Rh 0.00 -4.56 7.16; Al 4.21 -1.98 7.17; Al -4.22 -1.98 7.17; Al 6.32 -0.27 5.93; Al -6.32 -0.27 5.93; Al 4.21 -0.15 -7.61; Al -4.21 -0.15 -7.61; Rh 2.10 -1.11 8.38; Rh -2.11 -1.11 8.38; Al 2.10 1.47 8.37; Al -2.11 1.47 8.37; Rh 4.21 2.42 -7.61; Rh -4.22 2.42 -7.61; Rh 6.32 -1.00 -6.41; Rh -6.32 -1.00 -6.41; Rh 2.10 0.71 -8.83; Rh -2.11 0.71 -8.83; Al 0.00 5.01 -7.61; Al 2.10 -1.88 -8.84; Al -2.11 -1.88 -8.84; Al 2.10 -3.69 8.37; Al -2.11 -3.69 8.37; Al 0.00 -0.23 9.59; Al 2.10 3.28 -8.84; Al -2.11 3.28 -8.84; Rh 0.00 2.34 9.59; Rh 0.00 -2.82 9.58; Rh -0.01 -1.02 -10.01; Al 0.00 1.56 -10.06; Al 4.21 -0.23 9.59; Al -4.22 -0.23 9.59; Rh 6.32 -1.10 8.38; Rh -6.32 -1.10 8.38; Al 0.00 -3.60 -10.05; Rh 4.21 2.34 9.59; Rh -4.22 2.34 9.59; Al 0.00 4.93 9.59; Rh -0.01 4.14 -10.01; Rh 6.32 0.71 -8.83; Rh -6.32 0.71 -8.83; Rh 4.21 -1.02 -10.01; Rh -4.22 -1.02 -10.01; Al 4.21 1.56 -10.06; Al -4.22 1.56 -10.06; Rh 2.10 0.64 10.81; Rh -2.11 0.64 10.81; Al 2.10 -1.94 10.82; Al -2.11 -1.94 10.82; Al 2.10 3.22 10.82; Al -2.11 3.22 10.82; Al 2.10 -0.16 -11.30; Al -2.11 -0.17 -11.30; Rh 2.10 2.43 -11.27; Rh -2.11 2.43 -11.27; Rh 2.10 -2.73 -11.27; Rh -2.11 -2.73 -11.27; Rh -0.01 -1.07 11.99; Al -0.01 1.52 12.04; Rh -0.01 0.69 -12.41; Rh 6.31 0.64 10.81; Rh -6.32 0.64 10.81; Al -0.01 -3.64 12.04; Al -0.01 -1.87 -12.44; Rh -0.01 4.09 11.99; Rh 4.21 -1.07 11.99; Rh -4.22 -1.07 11.99; Al 4.21 1.52 12.04; Al -4.22 1.52 12.04; Al -0.01 3.29 -12.44; Al 6.31 -0.16 -11.30; Al -6.32 -0.16 -11.30; Rh 4.21 0.69 -12.41; Rh -4.22 0.69 -12.41; Rh -0.01 -4.47 -12.41; Al 4.21 -1.87 -12.44; Al -4.22 -1.87 -12.44; Al 2.10 -0.19 13.28; Al -2.11 -0.19 13.28; Rh 2.10 2.40 13.25; Rh -2.11 2.40 13.25; Rh 2.10 -2.76 13.25; Rh -2.11 -2.75 13.25; Rh 2.10 -1.01 -13.78; Rh -2.11 -1.01 -13.78; Al 2.10 1.57 -13.78; Al -2.11 1.57 -13.78; Al 2.10 -3.59 -13.78; Al -2.11 -3.59 -13.78; Rh -0.01 0.69 14.39; Al -0.01 -1.87 14.42; Al 6.31 -0.19 13.28; Al -6.32 -0.19 13.28; Al -0.01 3.29 14.42; Rh 4.21 0.69 14.39; Rh -4.22 0.69 14.39; Rh -0.01 -4.47 14.39; Al 4.21 -1.87 14.42; Al -4.22 -1.87 14.42; Rh 6.31 -1.01 -13.78; Rh -6.33 -1.01 -13.78"}, "notes_on_the_results": {"doubts": ["A form at the boundary that relaxed about 0.4 eV lower isn't counted, since in it the guest or a host's atom moved to the other element's site."]}, "run_times": ["relaxations with the learned potential PET-MAD, which propose the guest's sites, 2 runs (128 to 192 atoms): 45 to 239 s each on 16 vCPUs (AMD EPYC, Intel Xeon).", "r²SCAN relaxation, 10 runs (128 to 192 atoms): 104 to 1,170 s each on 8 vCPUs (AMD EPYC, Intel Xeon).", "r²SCAN single point, with a search for lower electronic states, in the DFT code, 3 runs (128 to 192 atoms): 32 to 42 s each on one H100.", "r²SCAN single point, with a search for lower electronic states, in the DFT code, 6 runs (128 to 192 atoms): 398 to 1,536 s each on 16 vCPUs (AMD EPYC, Intel Xeon).", "PBEsol stresses of the perfect crystal, for its lattice, in the DFT code (2 atoms): 10 s on 16 vCPUs (AMD EPYC).", "PBEsol single point, with a search for lower electronic states, in the DFT code (128 atoms): 287 s on 16 vCPUs (Intel Xeon).", "PBEsol single point, with a search for lower electronic states, in the DFT code, 3 runs (128 to 192 atoms): 21 to 25 s each on one H100.", "RPBE stresses of the perfect crystal, for its lattice, in the DFT code (2 atoms): 8 s on 16 vCPUs (AMD EPYC).", "RPBE single point, with a search for lower electronic states, in the DFT code (128 atoms): 145 s on 16 vCPUs (AMD EPYC).", "RPBE single point, with a search for lower electronic states, in the DFT code, 2 runs (128 to 192 atoms): 17 to 28 s each on one H200.", "r²SCAN single point, with a search for lower electronic states, in the DFT code (192 atoms): 46 s on one H200.", "r²SCAN relaxation, 2 runs (192 atoms): 442 to 595 s each on 16 vCPUs (Intel Xeon).", "RPBE single point, with a search for lower electronic states, in the DFT code (192 atoms): 25 s on one H100."]}